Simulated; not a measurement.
{"formula": "La5V3O7Se6", "space_group": "Pmmn", "property": "effective masses", "method": {"name": "HSE06 without spin–orbit coupling or phonons, as the bare bands' conductivity masses, averaged over each edge's carriers at 300 K", "program": "dft"}, "notes": ["HSE06 can hold up moments and open a false gap in a compound that is really a metal, as many with one d electron or a mixed valence are.", "Coordinates of k are in the reciprocal axes of the conventional cell.", "The remaining notes are on the crystal's structure and ground state.", "One compound that might be among its lowest competing phases, La₁₃V₇O₁₅Se₁₆ (space group Cmc2_1, with 102 atoms in its primitive cell), went uncalculated, so the energy above the hull may be too low.", "Without a U, r²SCAN can turn an insulating oxide or halide with moments into a metal.", "r²SCAN can give a metal moments that are too large, or that the real one lacks, and can choose the wrong order."], "caution": "Some of these results are doubtful; see the notes after them.", "values": {"electron_mass_mₑ": 20, "electron_mass_in_the_lightest_direction_mₑ": 8.2, "electron_mass_in_the_heaviest_direction_mₑ": "over 50", "electron_density_of_states_mass_mₑ": 4.9, "effective_density_of_conduction_states_at_300_K_per_cm3": 2.7e+20, "hole_mass_mₑ": 12, "hole_mass_in_the_lightest_direction_mₑ": 4.8, "hole_mass_in_the_heaviest_direction_mₑ": "over 50", "hole_density_of_states_mass_mₑ": 4.2, "effective_density_of_valence_states_at_300_K_per_cm3": 2.1e+20}, "structure": {"origin_choice": 2, "cell": {"a": 3.925, "b": 18.196, "c": 10.542}, "sites": [["La", "2a", 0.25, 0.25, 0.2282], ["La", "4e", 0.25, 0.0845, 0.5898], ["La", "4e", 0.25, 0.6362, 0.0164], ["V", "2b", 0.25, 0.75, 0.3129], ["V", "4e", 0.25, 0.055, 0.2492], ["O", "2b", 0.25, 0.75, 0.898], ["O", "4e", 0.25, 0.1278, 0.1174], ["O", "4e", 0.25, 0.5021, 0.3942], ["O", "4e", 0.25, 0.6514, 0.2942], ["Se", "2a", 0.25, 0.25, 0.5346], ["Se", "2a", 0.25, 0.25, 0.8624], ["Se", "4e", 0.25, 0.0158, 0.856], ["Se", "4e", 0.25, 0.6304, 0.6439]], "relaxed_in": "r²SCAN", "starting_structure": "a measured one from the Crystallography Open Database"}, "ground_state": {"method": "r²SCAN", "program": "dft", "energy_above_hull_meV_per_atom": 0, "magnetic_order": "ferromagnetic", "kind_of_order_is_decided_in_this_method": false}, "notes_on_the_results": {"notes": ["Electrons at 300 K, from the DFT code's levels in HSE06, without spin–orbit coupling, which isn't set up here for magnets. The sums are on a k-mesh of 1,600 points, which is filled where there are carriers. HSE06's levels were found at 1,456 distinct points, and give a gap of 0.58 eV. Of the electrons, 76% lie in one valley at Γ and 24% in one valley at the zone-boundary point k = (0.5, 0, 0), 0.05 eV further from the gap.", "Over all their valleys, the conductivity mass is 8.21 mₑ along a, 60 along b and 74 along c, with a harmonic mean of 19.8. The density-of-states mass is 4.91 mₑ, and so the complexity factor is 0.1, which is that mass over the conductivity mass's harmonic mean in all three directions, both unrounded, to the power 3/2. Somewhere among the calculated states within 0.1 eV of the edge and the valleys within 0.2 eV, the band meets the next of its spin.", "A mass over 50 mₑ is only rough.", "HSE06 can misplace one valley against another by 0.1 eV. The assured values, the least that are left with any one moved that far, though none beyond 0.2 eV is moved towards the edge, are 4.11 mₑ for the density-of-states mass and 0.0 for the complexity factor. With such a move either way, of the farther valleys too, or with none, the conductivity mass is estimated at 6.85 to 20.1 mₑ in whichever direction is then lightest, and 59 to 360 in the heaviest.", "The electrons' edge is of the majority spin. The density-of-states mass is that of one band with both spins which would hold as many carriers. In these bands the largest site moment is 1.42 μB, against r²SCAN's 1.12 μB. The masses are averaged over any magnetic domains, with the moments held in their order, which a real crystal may have lost at 300 K.", "Holes at 300 K, from the DFT code's levels in HSE06, without spin–orbit coupling, which isn't set up here for magnets. The sums are on a k-mesh of 360 points, which is filled where there are carriers. HSE06's levels were found at 235 distinct points, and give a gap of 0.58 eV. The holes lie in one valley at the zone-boundary point k = (0.5, 0.5, 0).", "Over all their valleys, the conductivity mass is 4.79 mₑ along a, 40.8 along c and 130 along b, with a harmonic mean of 12.4. The density-of-states mass is 4.18 mₑ, and so the complexity factor is 0.2, which is that mass over the conductivity mass's harmonic mean in all three directions, both unrounded, to the power 3/2. Somewhere among the calculated states within 0.1 eV of the edge, the band meets the next of its spin.", "The holes' edge is of the majority spin. The density-of-states mass is that of one band with both spins which would hold as many carriers. In these bands the largest site moment is 1.42 μB, against r²SCAN's 1.12 μB. The masses are averaged over any magnetic domains, with the moments held in their order, which a real crystal may have lost at 300 K.", "Real carriers in bands so narrow often hop as small polarons, which are left out.", "The remaining notes are on the crystal's structure and ground state.", "The magnetic order is undecided, since the lowest states are too close to rank with confidence.", "The ground state's Fermi level lies about 0.2 eV above a gap of about 0.5 eV, with 2 electrons between them for every 42 atoms."], "on_the_method": {"known_error": "We have no test on magnets or on bands so narrow or on so narrow a gap, and in our tests on 15 crystals without moments and with gaps over 1 eV, HSE06's electron masses were typically 10% from the measured ones, while holes' are less sure."}}, "run_times": {"this_property": ["HSE06 single point with band energies, 218 runs (42 atoms, 10 k-points, spin-polarised): from 12 min (bands at 3 k-points) to 30 min (bands at 8 k-points) on 32 vCPUs, summing to 85 h.", "PBEsol+U single point, 4 runs (42 atoms, 6 k-points, spin-polarised): 52 to 83 s each on 4 vCPUs (AMD EPYC), summing to 4.3 min.", "PBEsol+U search for the lowest filling of the orbitals (42 atoms, 6 k-points, spin-polarised, light settings): 10 min on 16 vCPUs (AMD EPYC).", "Together these used 2716 vCPU-hours."]}}